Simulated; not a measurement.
{"formula": "BaPd(IO3)4", "space_group": "P1", "property": "each d shell's own U and V, and the gap and moments with them", "method": {"name": "linear response for U and V in r²SCAN, starting from the crystal as relaxed in r²SCAN", "program": "dft", "settings": {"element": "Pd"}, "run_in": "r²SCAN+U+V", "as_run": ["The DFT code calculated U and V by linear response in r²SCAN, without spin and with no atom moved, and repeated that until they were self-consistent."], "by_quantity": ["band gap: r²SCAN with its own U and V"], "in_general": "U, the repulsion within a d shell, and V, that with the ligands' p shells, come from their occupations' response to shifted levels, self-consistently in r²SCAN, on the ground state's structure and magnetic order. A U belongs to its functional and orbitals, here the 2+ ions'. Gaps missed measured ones by 0.4 eV on average in chlorides, bromides and chalcogenides, and 1 in oxides. MnF₂'s is over 3 eV too narrow. The DFT code calculates the states, their responses and each U and V. Our own scripts take means, gaps and orbitals' shares from its outputs, and the middle of any V that it gives only as a range.", "caveats": ["U and V are calculated, but the orbitals on which they act were chosen here partly for giving gaps nearer to some measured ones, perhaps including this crystal's."]}, "notes": ["The DFT code calculated U and V by linear response in r²SCAN, without spin and with no atom moved, and repeated that until they were self-consistent."], "values": {"mean_U_by_linear_response_in_r²SCAN_in_eV": 7.3, "mean_V_to_the_ligands_by_linear_response_in_r²SCAN_in_eV": 1.44, "band_gap_by_r²SCAN+U+V_in_eV": 3.86, "band_gap_by_r²SCAN+U_with_its_own_U_and_no_V_in_eV": 3.76, "largest_moment_of_an_atom_by_r²SCAN+U+V_in_μB": 0}, "structure": {"cell": {"a": 5.835, "b": 7.374, "c": 8.109, "alpha": 105.35, "beta": 94.36, "gamma": 112.66}, "sites": [["Ba", "1a", 0.0008, 0.0003, 0.0003], ["Pd", "1a", 0.2191, 0.9977, 0.4747], ["I", "1a", 0.3011, 0.6928, 0.6898], ["I", "1a", 0.3075, 0.6432, 0.1739], ["I", "1a", 0.6111, 0.3441, 0.848], ["I", "1a", 0.6823, 0.308, 0.3425], ["O", "1a", 0.0326, 0.3955, 0.0943], ["O", "1a", 0.0801, 0.7809, 0.5928], ["O", "1a", 0.111, 0.7894, 0.2356], ["O", "1a", 0.1692, 0.697, 0.8862], ["O", "1a", 0.2919, 0.2109, 0.7066], ["O", "1a", 0.3401, 0.2131, 0.3528], ["O", "1a", 0.424, 0.6436, 0.3865], ["O", "1a", 0.483, 0.3109, 0.0417], ["O", "1a", 0.5765, 0.9396, 0.774], ["O", "1a", 0.6306, 0.6018, 0.8781], ["O", "1a", 0.688, 0.0639, 0.2283], ["O", "1a", 0.8121, 0.3393, 0.5637]], "relaxed_in": "r²SCAN", "starting_structure": "a measured one from the Crystallography Open Database"}, "notes_on_the_results": {"notes": ["U: Pd 7.30 eV. V: Pd–O 1.46 eV at 2.00 Å and 1.40 to 1.46 eV at 2.02 Å.", "Raising the d levels of one Pd atom drives electrons out of its shell at 0.120 per eV with the potential held, and at 0.0678 once the other electrons have responded. U is roughly the difference of those two rates' reciprocals.", "Occupations of the natural d orbitals, out of 1: Pd, 8.58 electrons, 0.99 × 3, 0.96, 0.36 of each spin.", "Band gap: U and V give 3.86 eV, the same U alone gives 3.76 eV, and plain r²SCAN gives 2.34 eV.", "Within 0.3 eV of the k-mesh's band edges, the valence band is 82% O p, 5% Pd d and 5% I p, and the conduction band 47% I p, 29% O p and 11% Pd d. Here d is counted on the 2+ ions' orbitals. So large a U sinks the filled d levels too far: the top came out mostly O p even in oxides whose real top is a 3d shell's, such as LiCoO₂, so this can't show whether the real top is d or p."]}, "run_times": {"this_calculation": ["r²SCAN+U+V self-consistent Hubbard parameters by DFPT with ground states and bands (18 atoms, 2×2×2 k-mesh, 8-point q-mesh): 25 min on 16 vCPUs (AMD EPYC)."]}}